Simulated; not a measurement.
{"formula": "VNiP", "space_group": "Pnma", "property": "orbital make-up of the electronic states", "method": {"name": "r²SCAN, with Löwdin's projections of the states", "program": "our DFT code", "known_error": "In our tests on 61 crystals, our DFT code and VASP agreed within 0.05 eV on a centre and 1 point on a share nine times in ten, but another choice of orbitals often changes a share by 10 to 60% of itself, and typically moves a centre by 0.1 eV, or by 0.3 for an early metal's d and 0.7 for a metal's p."}, "notes": ["Our DFT code projects the states on free atoms' orbitals, made orthogonal by Löwdin's method, and our own script averages over energy, so counts and shares are approximate.", "A shell's centre is the mean energy of the middle 80% of its filled states, over all its element's atoms, and its marks are the means around their 10% and 90% points. Its count includes its share of the bonds, so a formally empty shell has one too.", "Energies are from the Fermi level, and states are counted down to −12 eV, or −17 for V 3d and P 3p. A shell may have gaps between its marks, so its centre is a mean and needn't be a level. Weight in a distant band can pull a mark far out, and the centre too.", "Densities of states are of both spins, and are converged to about 5%, except beside narrow peaks and in dips. Those at the Fermi level are averaged over about 0.1 eV, so beside a steep edge they take in its tail.", "The rest of the states lies in shells that aren't named, such as most elements' outer s, or in no orbital, as between the atoms. Most metals' empty p shells aren't projected on, so their neighbours' counts and shares take in part of that weight."], "caution": "The crystal's structure or ground state is in some doubt; see the notes after the results.", "values": {"filled_shells": {"V 3d": {"electrons_per_atom": 4.1, "centre_eV": -2.23, "lower_mark_eV": -6.1, "upper_mark_eV": -0.3}, "Ni 3d": {"electrons_per_atom": 8.8, "centre_eV": -2.92, "lower_mark_eV": -5.2, "upper_mark_eV": -1.2}, "P 3p": {"electrons_per_atom": 3.9, "centre_eV": -5.64, "lower_mark_eV": -7.6, "upper_mark_eV": -2.6}}, "states_at_the_fermi_level_per_eV_per_atom": 0.5, "mean_states_per_eV_per_atom_in_ranges_from_the_fermi_level": {"−1.5 to 0 eV": 0.7, "−0.3 to 0 eV": 0.57, "0 to 0.3 eV": 0.49, "0 to 1.5 eV": 0.69}, "shares_at_the_fermi_level_percent": {"V 3d": 64, "Ni 3d": 25, "P 3p": 7, "the rest": 5}, "states_at_the_fermi_level_per_eV_per_atom_of_its_element": {"V 3d": 0.96, "Ni 3d": 0.37, "P 3p": 0.099}}, "structure": {"cell": {"a": 5.85, "b": 3.514, "c": 6.807}, "sites": [["V", "4c", 0.0273, 0.25, 0.1687], ["Ni", "4c", 0.1438, 0.25, 0.5649], ["P", "4c", 0.2654, 0.25, 0.8748]], "relaxed_in": "r²SCAN", "starting_structure": "a calculated one from the Materials Project"}, "ground_state": {"method": "r²SCAN", "program": "our DFT code", "energy_above_hull_meV_per_atom": 0, "magnetic_order": "antiferromagnetic"}, "notes_on_the_results": {"notes": ["Within 1.5 eV of the Fermi level the density of states, per eV and atom and averaged over about 0.1 eV, is highest (1.19) at the lower end of that range. Within 1.5 eV of the Fermi level it is lowest (0.34) at +1.45 eV.", "The remaining notes are on the crystal's structure and ground state.", "Only some starts reach its moments, and DFT often gives such a metal moments that the real one lacks, so this one's may not be real."]}, "run_times": {"this_property": ["Our DFT code, r²SCAN single point with density of states (24 atoms, 180 k-points, 1,210-point k-mesh for the density of states, spin-polarised): 4.0 min on 16 vCPUs (Intel Xeon)."]}}